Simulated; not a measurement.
{"material": "AlN with Be on 8.33% of the cation sites and Ge on 8.33% of the cation sites, stress-free", "wanted": "its permittivity, stiffness and piezoelectric constants", "series": ["AlN with 4 Be on cation sites and 4 X on cation sites, in a cell of 48 formula units, stress-free: the element X changes", "AlN with n Be on cation sites and n Ge on cation sites, in a cell of 48 formula units, stress-free: the number n changes", "AlN with 4 X on cation sites and 4 Ge on cation sites, in a cell of 48 formula units, stress-free: the element X changes"], "method": "Plane-wave PAW DFT in our DFT code, at 0 K, in a neutral periodic cell of 48 formula units, Al40Be4Ge4N48, with a smooth cutoff centred at 570 eV (510 in HSE06). Structures were searched with the learned potential PET-MAD, and relaxed on the forces of r²SCAN+rVV10. The cations are in one fixed quasi-random arrangement. The cell's a and c are relaxed, and it keeps its hexagonal shape. Values in r²SCAN, PBEsol, LDA and HSE06 are each relaxed again in that functional, on its own lattice. Gaps are between the last filled and the first empty level on four k-points that include Γ, after a search for lower electronic states. Optical permittivities and Born charges are by perturbation theory, on k-points that our DFT code refines. The ions' harmonic response, the stiffness and the Berry phases are by finite differences on the k-point (¼, ¼, ¼), and in HSE06 on those four points.", "definitions": "Permittivities are relative and at fixed strain, stiffnesses are at fixed field, and piezoelectric constants are the proper ones. All are those of one domain, with no part from moving walls, hopping defects or a change of phase. Axis 3 is c, from a cation to the anion that it bonds along c, and the tensors are averaged about it. d33f = e33/C33 and e31f = e31 − e33·C13/C33 are a clamped film's, kt² = e33²/(e33² + ε₀·ε33·C33), and the sound speed is the longitudinal one at open circuit. The effective polar frequency is that at which one vibration with all the Born charges' strength would give the ions' part of the permittivity. The shifts are means along axis 3, for a field or a strain along it, and linearity is tested only there. Coordinations are Hoppe's effective ones.", "known_errors": ["Mean errors of r²SCAN+rVV10 against measurements at room temperature, with marks that were set beforehand: undoped wurtzites' stiffness, 5% on 15 values (mark 10%); undoped wurtzites' piezoelectric constants, 17% on 6 values (mark 20%); undoped wurtzites' static permittivity, 8% on 5 values (mark 15%); AlScN's stiffness, 5% on 14 values (mark 10%) and 8% on 6 changes with doping (mark 50%); AlScN's piezoelectric constants e, 10% on 11 values (mark 20%) and 22% on 2 changes with doping (mark 50%); AlScN's piezoelectric constants d, 13% on 7 values (mark 30%); d33 in wurtzite alloys other than AlScN, 57% on 4 values (mark 30%), which misses; their gain in d33, 37% on 6 changes with doping (mark 50%); AlN alloys' coupling, 36% on 7 values (mark 30%) and 65% on 2 changes with doping (mark 50%), which misses; AlN alloys' sound speed, 6% on 5 values (mark 7%) and 20% on 3 changes with doping (mark 50%); AlN alloys' static permittivity, 19% on 8 values (mark 20%); wurtzites' optical permittivity, 12% on 11 values (mark 10%) and 37% on 5 changes with doping (mark 50%), which misses.", "For AlN and its alloys alone, the sizes were off by these amounts: static permittivity −35 to +15% (9 values); constants e −13 to +24% (14 values); constants d −22 to +28% (9 values); coupling −4 to +94% (7 values); stiffness −16 to +14% (19 values); optical permittivity −6 to −3% (3 values).", "Most alloys' measured values are films' or resonators', and laboratories differ by up to about half, so that error may not all be the method's. Strained films, GaN's piezoelectric constants and hosts other than AlN, GaN and ZnO weren't checked against measurements.", "Against denser k-meshes, in three alloys, the semilocal permittivities, stiffnesses and e33 moved by 0.2% at most, and the shears' e by under 2%.", "In 8 polar cells VASP, along our DFT code's patterns of shifts, differed on average by 12.6% in the ions' part of ε33, 1.2% in e33 and 0.3% in C33.", "In 12 nitride alloys, the standard deviation between two or three quasi-random arrangements was 0 to 8% in e33, 1 to 12% in d33f and 0 to 5% in ε33."], "phases": {"wurtzite": {"static_permittivity_33": {"r²SCAN+rVV10": 9.74, "r²SCAN": 9.78, "PBEsol": 10.4, "LDA": 10.11, "HSE06": 9.72}, "static_permittivity_11": {"r²SCAN+rVV10": 8.24, "r²SCAN": 8.27, "PBEsol": 8.74, "LDA": 8.52, "HSE06": 8.19}, "optical_permittivity_33": {"r²SCAN+rVV10": 4.56, "r²SCAN": 4.54, "PBEsol": 4.97, "LDA": 4.86, "HSE06": 4.45}, "optical_permittivity_11": {"r²SCAN+rVV10": 4.34, "r²SCAN": 4.32, "PBEsol": 4.71, "LDA": 4.61, "HSE06": 4.25}, "e33_C_per_m2": {"r²SCAN+rVV10": 1.4, "r²SCAN": 1.34, "PBEsol": 1.49, "LDA": 1.56, "HSE06": 1.42}, "e31_C_per_m2": {"r²SCAN+rVV10": -0.54, "r²SCAN": -0.52, "PBEsol": -0.59, "LDA": -0.62, "HSE06": -0.55}, "e15_C_per_m2": {"r²SCAN+rVV10": -0.27, "r²SCAN": -0.25, "PBEsol": -0.3, "LDA": -0.33, "HSE06": -0.27}, "d33_pm_per_V": {"r²SCAN+rVV10": 4.8, "r²SCAN": 4.6, "PBEsol": 5.7, "LDA": 5.7, "HSE06": 5.0}, "d31_pm_per_V": {"r²SCAN+rVV10": -1.9, "r²SCAN": -1.8, "PBEsol": -2.3, "LDA": -2.3, "HSE06": -2.0}, "d15_pm_per_V": {"r²SCAN+rVV10": -2.2, "r²SCAN": -2.1, "PBEsol": -2.8, "LDA": -2.9, "HSE06": -2.3}, "d33f_pm_per_V": {"r²SCAN+rVV10": 3.71, "r²SCAN": 3.58, "PBEsol": 4.28, "LDA": 4.29, "HSE06": 3.81}, "e31f_C_per_m2": {"r²SCAN+rVV10": -0.93, "r²SCAN": -0.88, "PBEsol": -1.03, "LDA": -1.09, "HSE06": -0.95}, "thickness_coupling_kt2_percent": {"r²SCAN+rVV10": 5.7, "r²SCAN": 5.3, "PBEsol": 6.5, "LDA": 7.0, "HSE06": 5.9}, "C33_GPa": {"r²SCAN+rVV10": 377, "r²SCAN": 375, "PBEsol": 348, "LDA": 365, "HSE06": 373}, "C11_GPa": {"r²SCAN+rVV10": 403, "r²SCAN": 401, "PBEsol": 374, "LDA": 392, "HSE06": 402}, "C12_GPa": {"r²SCAN+rVV10": 136, "r²SCAN": 133, "PBEsol": 132, "LDA": 139, "HSE06": 137}, "C13_GPa": {"r²SCAN+rVV10": 104, "r²SCAN": 102, "PBEsol": 104, "LDA": 110, "HSE06": 107}, "C44_GPa": {"r²SCAN+rVV10": 121, "r²SCAN": 121, "PBEsol": 110, "LDA": 114, "HSE06": 121}, "sound_speed_along_c_km_per_s": {"r²SCAN+rVV10": 10.65, "r²SCAN": 10.63, "PBEsol": 10.32, "LDA": 10.47, "HSE06": 10.61}, "gap_eV": {"r²SCAN+rVV10": 3.85, "r²SCAN": 3.85, "PBEsol": 3.2, "LDA": 3.42, "HSE06": 4.73}, "lattice_constants_A": {"r²SCAN+rVV10": [3.087, 4.951], "r²SCAN": [3.091, 4.958], "PBEsol": [3.095, 4.96], "LDA": [3.071, 4.92], "HSE06": [3.087, 4.945]}, "what_explains_them_in_r²SCAN+rVV10": {"c_over_a": 1.604, "mean_u": 0.3814, "least_and_most_buckling_of_a_column_A": [0.55, 0.64], "volume_per_cation_site_A3": 20.42, "density_g_per_cm3": 3.52, "by_element": {"Al": {"coordination": 4.0, "bond_A": 1.883, "bader_charge_e": 2.5, "born_charge_11_33_e": [2.54, 2.7], "shift_against_N_pm_per_MV_per_cm": 0.22, "shift_against_N_pm_per_percent_of_strain": 0.95}, "Be": {"coordination": 4.0, "bond_A": 1.821, "bader_charge_e": 1.73, "born_charge_11_33_e": [1.8, 1.88], "shift_against_N_pm_per_MV_per_cm": 0.26, "shift_against_N_pm_per_percent_of_strain": -0.18}, "Ge": {"coordination": 4.0, "bond_A": 1.869, "bader_charge_e": 2.07, "born_charge_11_33_e": [3.03, 3.16], "shift_against_N_pm_per_MV_per_cm": 0.21, "shift_against_N_pm_per_percent_of_strain": 0.94}, "N": {"coordination": 4.0, "bond_A": 1.878, "bader_charge_e": -2.4, "born_charge_11_33_e": [-2.52, -2.67]}}, "effective_polar_frequency_11_33_per_cm": [654, 602], "ions'_part_of_the_permittivity_33": {"linear": 5.19, "between fields of ±1 MV/cm": 5.19}, "with_the_ions_clamped": {"e33_C_per_m2": -0.45, "C33_GPa": 480}, "ions'_part_of_e33_C_per_m2": {"linear": 1.85, "between strains of ±0.5%": 1.85}}}}, "changes": {"from": "AlN, stress-free", "the wurtzite phase's static permittivity along c": {"r²SCAN+rVV10": 0.59, "r²SCAN": 0.61, "PBEsol": 0.61, "LDA": 0.58, "HSE06": 0.57, "methods_agree_on_the_sign": "yes"}, "the wurtzite phase's e33, in C/m²": {"r²SCAN+rVV10": -0.11, "r²SCAN": -0.12, "PBEsol": -0.1, "LDA": -0.08, "HSE06": -0.11, "methods_agree_on_the_sign": "yes"}, "the wurtzite phase's d33 with its plane clamped, in pm/V": {"r²SCAN+rVV10": -0.21, "r²SCAN": -0.23, "PBEsol": -0.2, "LDA": -0.14, "HSE06": -0.21, "methods_agree_on_the_sign": "yes"}, "the wurtzite phase's thickness coupling kt², in %": {"r²SCAN+rVV10": -1.1, "r²SCAN": -1.1, "PBEsol": -1.1, "LDA": -0.9, "HSE06": -1.2, "methods_agree_on_the_sign": "yes"}, "the wurtzite phase's C33, in GPa": {"r²SCAN+rVV10": -7, "r²SCAN": -9, "PBEsol": -6, "LDA": -6, "HSE06": -8, "methods_agree_on_the_sign": "yes"}}, "r²SCAN+rVV10_structure_of_the_wurtzite_phase": {"cell_A": [[9.26, 0.0, 0.0], [0.0, 10.692, 0.0], [0.0, 0.0, 9.901]], "fractional_positions": {"Al": "0.9978 0.9987 0.9974; 0.1684 0.2488 0.9982; 0.0027 0.1645 0.2501; 0.1685 0.4139 0.2490; 0.0034 0.9988 0.5010; 0.1703 0.2438 0.5021; 0.0011 0.1655 0.7504; 0.1702 0.4174 0.7511; 0.9996 0.5001 0.9954; 0.1699 0.7509 0.9897; 0.0005 0.6684 0.2525; 0.1699 0.9205 0.2550; 0.0016 0.5022 0.5049; 0.1671 0.7553 0.5077; 0.0027 0.6680 0.7506; 0.1721 0.9164 0.7463; 0.3375 0.0002 0.9963; 0.5012 0.2477 0.9937; 0.3344 0.1636 0.2537; 0.4969 0.4126 0.2478; 0.4978 0.2453 0.5059; 0.3362 0.1669 0.7465; 0.3371 0.5018 0.9865; 0.4994 0.7539 0.9865; 0.4999 0.9233 0.2514; 0.4966 0.7579 0.5085; 0.4980 0.9184 0.7499; 0.8305 0.2454 0.9948; 0.6627 0.1633 0.2463; 0.6620 0.0003 0.4991; 0.8323 0.2453 0.5031; 0.6629 0.1663 0.7537; 0.8301 0.4153 0.7508; 0.6638 0.4982 0.9881; 0.8304 0.7542 0.9942; 0.8302 0.9215 0.2480; 0.6631 0.4984 0.5091; 0.8349 0.7538 0.5041; 0.6604 0.6645 0.7500; 0.8296 0.9191 0.7538", "Be": "0.3342 0.0004 0.5050; 0.5017 0.4142 0.7535; 0.3354 0.6686 0.7530; 0.6652 0.9999 0.0000", "Ge": "0.3320 0.6655 0.2484; 0.3359 0.4986 0.5125; 0.8348 0.4145 0.2514; 0.6673 0.6680 0.2528", "N": "0.0009 0.9986 0.1905; 0.1676 0.2501 0.1911; 0.0000 0.1676 0.4398; 0.1698 0.4180 0.4413; 0.9997 0.9989 0.6913; 0.1663 0.2515 0.6910; 0.0007 0.1669 0.9417; 0.1667 0.4173 0.9421; 0.9987 0.4996 0.1920; 0.1690 0.7491 0.1892; 0.0009 0.6673 0.4413; 0.1718 0.9178 0.4431; 0.9994 0.4993 0.6926; 0.1723 0.7462 0.6944; 0.9987 0.6674 0.9431; 0.1672 0.9177 0.9394; 0.3331 0.9995 0.1877; 0.4987 0.2506 0.1885; 0.3343 0.1623 0.4424; 0.4977 0.4178 0.4387; 0.3344 0.0017 0.6851; 0.5008 0.2568 0.6936; 0.3326 0.1668 0.9388; 0.5001 0.4149 0.9367; 0.3334 0.5020 0.1874; 0.5000 0.7476 0.1891; 0.3337 0.6642 0.4389; 0.4946 0.9180 0.4401; 0.3387 0.5030 0.6962; 0.4944 0.7480 0.6942; 0.3345 0.6675 0.9360; 0.5059 0.9202 0.9414; 0.6657 0.9995 0.1863; 0.8334 0.2519 0.1904; 0.6660 0.1685 0.4376; 0.8329 0.4172 0.4401; 0.6658 0.0010 0.6878; 0.8333 0.2493 0.6916; 0.6667 0.1607 0.9436; 0.8335 0.4152 0.9425; 0.6677 0.5004 0.1903; 0.8310 0.7486 0.1910; 0.6648 0.6662 0.4410; 0.8329 0.9172 0.4390; 0.6627 0.4971 0.6943; 0.8314 0.7492 0.6926; 0.6666 0.6659 0.9418; 0.8282 0.9196 0.9437"}}, "run_times": ["one phase's search with PET-MAD, and its r²SCAN+rVV10 relaxations in our DFT code, 2 runs (96 atoms): 110 to 196 s each on 8 vCPUs (Intel Xeon).", "r²SCAN+rVV10 relaxations and responses to fields and strains, for 1 phase, in our DFT code (96 atoms): 911 s on 16 vCPUs (Intel Xeon 6975P-C).", "the phases relaxed again in r²SCAN, in our DFT code, with steps from PET-MAD (96 atoms): 35 s on 8 vCPUs (Intel Xeon).", "r²SCAN relaxations and responses to fields and strains, for 1 phase, in our DFT code (96 atoms): 729 s on 16 vCPUs (Intel Xeon).", "the phases relaxed again in PBEsol, in our DFT code, with steps from PET-MAD (96 atoms): 35 s on 8 vCPUs (Intel Xeon).", "PBEsol relaxations and responses to fields and strains, for 1 phase, in our DFT code (96 atoms): 431 s on 16 vCPUs (Intel Xeon).", "the phases relaxed again in LDA, in our DFT code, with steps from PET-MAD (96 atoms): 35 s on 8 vCPUs (Intel Xeon).", "LDA relaxations and responses to fields and strains, for 1 phase, in our DFT code (96 atoms): 268 s on 16 vCPUs (Intel Xeon).", "HSE06 relaxations and responses to fields and strains, for 1 phase, in our DFT code (96 atoms): 5,804 s on 16 vCPUs (Intel Xeon)."]}